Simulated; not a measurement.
{"formula": "C26H30Cu2N4O10", "space_group": "P-1", "property": "one free layer's structure and bands, and the energy to peel it off the crystal", "method": {"name": "r²SCAN+rVV10, with HSE06 for the gap that is marked so", "program": "dft", "known_error": "Layers with moments or a Hubbard U are all but untested against measurement, and in our tests of r²SCAN+rVV10 on others its exfoliation energies lay within the wide scatter of measurements for three crystals and 35% under the one measurement for a fourth, the gaps of 11 monolayers were on average a fifth narrower than tunnelling spectra give on a substrate (which itself narrows them), and the ionisation energies of three dichalcogenides were within 0.15 eV of the usual values on a substrate, so that with the narrow gaps their affinities came out 0.4 to 0.6 eV too large, while wide-gap BN's ionisation energy was 1.5 eV too small. Those tests were all without HSE06."}, "notes": ["Energies are for each Å² that the layer has in the crystal.", "The layers touch through hydrogen atoms and may be held by hydrogen bonds, which hold none of the crystals in our tests.", "Here k is in the reciprocal vectors of the layer's cell.", "The layer's values leave out spin–orbit coupling.", "The free layer keeps the order of spins that it has within the crystal, and no other was tried.", "The shortest contact between the crystal's layers is H–O.", "The layer was relaxed with about 14 Å of vacuum between its images, keeping its symmetry, and wasn't tested for distortions or unstable vibrations.", "The space group and the ground state are the bulk crystal's, as are the sizes of the errors in the later notes, though their warnings about the method hold for the layer too.", "The remaining notes are on the crystal's structure and ground state.", "r²SCAN binds monovalent Cu in oxides too weakly against divalent Cu and the metal, by about 0.1 eV for each Cu atom in our test against measurement. So it makes Cu₂O unstable against CuO and Cu, though the real one is stable.", "Without a U, the gap in r²SCAN+rVV10 of a compound with moments on an open d shell can be several times too narrow.", "r²SCAN+rVV10 can choose the wrong magnetic order, or give one to a crystal that really has none."], "caution": "Some of these results are doubtful; see the notes after them.", "values": {"exfoliation_energy_meV_per_Å2": null, "layer_band_gap_eV": null, "layer_spacing_in_the_crystal_Å": 5.36, "shortest_contact_between_layers_Å": 1.87}, "structure": {"free_layer": {"layer_group_in_its_standard_setting": "p-1", "cell": {"a": 8.238, "b": 13.54, "gamma": 106.83}, "columns": ["element", "x", "y", "height_Å", "moment_within_its_sphere_μB"], "atoms": [["N", 0.8664, 0.0721, -0.84, 0.0], ["N", 0.444, 0.2443, -0.775, 0.0], ["N", 0.556, 0.7557, 0.775, 0.0], ["N", 0.1336, 0.9279, 0.84, 0.0], ["H", 0.0202, 0.6517, -4.143, 0.0], ["H", 0.7053, 0.5872, -4.136, 0.0], ["H", 0.796, 0.4885, -3.736, 0.0], ["H", 0.3753, 0.1005, -3.571, 0.0], ["H", 0.132, 0.504, -3.246, 0.0], ["H", 0.9287, 0.7174, -2.985, 0.0], ["H", 0.585, 0.0264, -2.477, 0.0], ["H", 0.2992, 0.2462, -2.441, 0.0], ["H", 0.1805, 0.6809, -2.069, 0.0], ["H", 0.9838, 0.4512, -1.999, 0.0], ["H", 0.86, 0.0821, -1.833, 0.0], ["H", 0.0007, 0.624, -1.11, 0.0], ["H", 0.112, 0.0644, -1.081, 0.0], ["H", 0.3997, 0.7662, -0.794, 0.0], ["H", 0.9311, 0.8886, -0.494, 0.0], ["H", 0.0689, 0.1114, 0.494, 0.0], ["H", 0.6003, 0.2338, 0.794, 0.0], ["H", 0.888, 0.9356, 1.081, 0.0], ["H", 0.9993, 0.376, 1.11, 0.0], ["H", 0.14, 0.9179, 1.833, 0.0], ["H", 0.0162, 0.5488, 1.999, 0.0], ["H", 0.8195, 0.3191, 2.069, 0.0], ["H", 0.7008, 0.7538, 2.441, 0.0], ["H", 0.415, 0.9736, 2.477, 0.0], ["H", 0.0713, 0.2826, 2.985, 0.0], ["H", 0.868, 0.496, 3.246, 0.0], ["H", 0.6247, 0.8995, 3.571, 0.0], ["H", 0.204, 0.5115, 3.736, 0.0], ["H", 0.2947, 0.4128, 4.136, 0.0], ["H", 0.9798, 0.3483, 4.143, 0.0], ["Cu", 0.4593, 0.4042, -0.253, 0.66], ["Cu", 0.5407, 0.5958, 0.253, -0.66], ["C", 0.7805, 0.5614, -3.384, 0.0], ["C", 0.9507, 0.6433, -3.196, 0.0], ["C", 0.4308, 0.1296, -2.617, 0.0], ["C", 0.0957, 0.5159, -2.216, 0.0], ["C", 0.6749, 0.5399, -2.12, 0.0], ["C", 0.0604, 0.6199, -2.079, 0.0], ["C", 0.5484, 0.0889, -2.007, 0.0], ["C", 0.3853, 0.2087, -1.983, 0.0], ["C", 0.2396, 0.5037, -1.345, 0.0], ["C", 0.6138, 0.1274, -0.766, 0.0], ["C", 0.0183, 0.0544, -0.287, 0.0], ["C", 0.5533, 0.203, -0.175, 0.0], ["C", 0.751, 0.0974, -0.044, 0.0], ["C", 0.249, 0.9026, 0.044, 0.0], ["C", 0.4467, 0.797, 0.175, 0.0], ["C", 0.9817, 0.9456, 0.287, 0.0], ["C", 0.3862, 0.8726, 0.766, 0.0], ["C", 0.7604, 0.4963, 1.345, 0.0], ["C", 0.6147, 0.7913, 1.983, 0.0], ["C", 0.4516, 0.9111, 2.007, 0.0], ["C", 0.9396, 0.3801, 2.079, 0.0], ["C", 0.3251, 0.4601, 2.12, 0.0], ["C", 0.9043, 0.4841, 2.216, 0.0], ["C", 0.5692, 0.8704, 2.617, 0.0], ["C", 0.0493, 0.3567, 3.196, 0.0], ["C", 0.2195, 0.4386, 3.384, 0.0], ["O", 0.5974, 0.4467, -1.876, 0.06], ["O", 0.6717, 0.6165, -1.414, -0.05], ["O", 0.2584, 0.4146, -1.257, 0.06], ["O", 0.238, 0.9006, -1.179, 0.0], ["O", 0.3328, 0.584, -0.795, -0.05], ["O", 0.6672, 0.416, 0.795, 0.05], ["O", 0.7619, 0.0994, 1.179, 0.0], ["O", 0.7416, 0.5854, 1.257, -0.06], ["O", 0.3283, 0.3835, 1.414, 0.05], ["O", 0.4026, 0.5533, 1.876, -0.06]], "relaxed_in": "r²SCAN+rVV10"}, "bulk_crystal": {"cell": {"a": 8.358, "b": 8.44, "c": 10.898, "alpha": 69.17, "beta": 67.89, "gamma": 75.51}, "sites": [["N", "2i", 0.183, 0.3296, 0.0326], ["N", "2i", 0.2343, 0.9023, 0.1905], ["H", "2i", 0.0232, 0.6484, 0.0375], ["H", "2i", 0.0407, 0.9626, 0.1019], ["H", "2i", 0.0813, 0.6351, 0.8663], ["H", "2i", 0.1133, 0.5483, 0.3384], ["H", "2i", 0.1912, 0.4617, 0.5473], ["H", "2i", 0.2014, 0.2813, 0.1268], ["H", "2i", 0.2319, 0.8691, 0.8924], ["H", "2i", 0.3115, 0.4457, 0.2486], ["H", "2i", 0.358, 0.5631, 0.4079], ["H", "2i", 0.361, 0.1777, 0.5476], ["H", "2i", 0.3686, 0.615, 0.696], ["H", "2i", 0.4419, 0.7962, 0.691], ["H", "2i", 0.4434, 0.8319, 0.264], ["H", "2i", 0.4677, 0.3141, 0.5685], ["H", "2i", 0.4607, 0.2568, 0.1229], ["Cu", "2i", 0.0727, 0.973, 0.3814], ["C", "2i", 0.0082, 0.4026, 0.0287], ["C", "2i", 0.1318, 0.2783, 0.4025], ["C", "2i", 0.1767, 0.9108, 0.0888], ["C", "2i", 0.2152, 0.4388, 0.3508], ["C", "2i", 0.2586, 0.8461, 0.5856], ["C", "2i", 0.2827, 0.857, 0.9738], ["C", "2i", 0.2953, 0.4472, 0.453], ["C", "2i", 0.3083, 0.3053, 0.917], ["C", "2i", 0.3995, 0.8362, 0.1812], ["C", "2i", 0.4143, 0.7377, 0.6275], ["C", "2i", 0.4259, 0.2928, 0.4931], ["C", "2i", 0.4543, 0.7866, 0.9657], ["C", "2i", 0.4857, 0.2263, 0.9275], ["O", "2i", 0.0382, 0.2365, 0.5272], ["O", "2i", 0.1346, 0.9052, 0.6756], ["O", "2i", 0.1629, 0.1943, 0.3176], ["O", "2i", 0.2598, 0.8662, 0.4649], ["O", "2i", 0.2814, 0.3466, 0.8052]], "relaxed_in": "r²SCAN+rVV10", "starting_structure": "a measured one from the Crystallography Open Database"}}, "ground_state": {"method": "r²SCAN+rVV10", "program": "dft", "energy_above_hull_meV_per_atom": 170, "magnetic_order": "antiferromagnetic"}, "notes_on_the_results": {"notes": ["The state of the free layer is in doubt, since its cell was still changing at our limit on its steps. So the relaxed layer's figures are unreliable, and none is given as a value. Its structure is given as its runs left it.", "The layer changes its shape when it's freed, with atoms moving by up to 1.6 Å.", "The layer's gap comes out indirect, with its valence top at k = (0.5, 0) and its conduction bottom at k = (0.5, −0.5), but by under 0.1 eV, too little for the method to settle.", "In HSE06, by the DFT code, at the same positions and without spin–orbit coupling, the layer's gap is 4.17 eV. The crystal's gap in HSE06 is 4.00 eV."]}, "run_times": {"this_property": ["r²SCAN+rVV10 single point, 12 runs (72 atoms, spin-polarised): from 39 s to 69 s (both of those: 30 k-points) on 16 vCPUs, summing to 11 min.", "r²SCAN+rVV10 relaxation in a fixed cell, 14 runs (72 atoms, spin-polarised): from 2.0 min (30 k-points, 8 steps) to 7.3 min (6 k-points, cell with vacuum, 19 steps) on 16 vCPUs (AMD EPYC), summing to 52 min.", "r²SCAN+rVV10 single point with band energies, 2 runs (72 atoms, 6 k-points, spin-polarised, cell with vacuum): 4.5 min (bands at 42 k-points) and 11 min (bands at 95 k-points) on 16 vCPUs (AMD EPYC).", "HSE06 single point with band energies, 2 runs (72 atoms, spin-polarised): 1.7 min (12 k-points, bands at 3 k-points) and 2.6 min (4 k-points, bands at 2 k-points, cell with vacuum) on 32 vCPUs (AMD EPYC).", "Together these used 23 vCPU-hours."]}}